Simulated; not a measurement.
{"formula": "SrCo2Si2", "space_group": "Fddd", "property": "orbital make-up of the electronic states", "method": {"name": "r²SCAN, with Löwdin's projections of the states", "program": "our DFT code", "known_error": "In our tests on 61 crystals, our DFT code and VASP agreed within 0.05 eV on a centre and 1 point on a share nine times in ten, but another choice of orbitals often changes a share by 10 to 60% of itself, and typically moves a centre by 0.1 eV, or by 0.3 for an early metal's d and 0.7 for a metal's p."}, "notes": ["Our DFT code projects the states on free atoms' orbitals, made orthogonal by Löwdin's method, and our own script averages over energy, so counts and shares are approximate.", "A shell's centre is the mean energy of the middle 80% of its filled states, over all its element's atoms, and its marks are the means around their 10% and 90% points. Its count includes its share of the bonds, so a formally empty shell has one too.", "Energies are from the Fermi level, and states are counted down to −12 eV, or −17 for Si 3p. A shell may have gaps between its marks, so its centre is a mean and needn't be a level. Weight in a distant band can pull a mark far out, and the centre too.", "Densities of states are of both spins, and are converged to about 5%, except beside narrow peaks and in dips. Those at the Fermi level are averaged over about 0.1 eV, so beside a steep edge they take in its tail.", "The rest of the states lies in shells that aren't named, such as most elements' outer s, or in no orbital, as between the atoms. Most metals' empty p shells aren't projected on, so their neighbours' counts and shares take in part of that weight.", "The empty d shell of Sr is projected on for the shares, and not for the counts.", "The d shell of Sr is wide enough to take in part of the neighbours' states, so its weight at the Fermi level can be too high.", "The remaining notes are on the crystal's structure and ground state.", "r²SCAN puts the magnetic metals Cr, Fe and Co too low in energy beside many of their compounds, so one that has been made can seem unstable, most of all where that element is among its competing phases."], "caution": "The crystal's structure or ground state is in some doubt; see the notes after the results.", "values": {"filled_shells": {"Co 3d": {"electrons_per_atom": 8.1, "centre_eV": -2.04, "lower_mark_eV": -3.7, "upper_mark_eV": -0.9}, "Si 3p": {"electrons_per_atom": 3.1, "centre_eV": -3.27, "lower_mark_eV": -5.3, "upper_mark_eV": -1.3}}, "states_at_the_fermi_level_per_eV_per_atom": 0.44, "mean_states_per_eV_per_atom_in_ranges_from_the_fermi_level": {"−1.5 to 0 eV": 0.87, "−0.3 to 0 eV": 0.46, "0 to 0.3 eV": 0.47, "0 to 1.5 eV": 0.58}, "shares_at_the_fermi_level_percent": {"Co 3d": 53, "Si 3p": 23, "Sr 4d": 11, "the rest": 13}, "states_at_the_fermi_level_per_eV_per_atom_of_its_element": {"Sr 4d": 0.25, "Co 3d": 0.58, "Si 3p": 0.25}}, "structure": {"origin_choice": 2, "cell": {"a": 5.887, "b": 9.882, "c": 11.672}, "sites": [["Sr", "8a", 0.125, 0.125, 0.125], ["Co", "16g", 0.125, 0.125, 0.506], ["Si", "16f", 0.125, 0.4461, 0.125]], "relaxed_in": "r²SCAN", "starting_structure": "a calculated one from the Alexandria database"}, "ground_state": {"method": "r²SCAN", "program": "our DFT code", "energy_above_hull_meV_per_atom": 20, "magnetic_order": "antiferromagnetic"}, "notes_on_the_results": {"notes": ["Within 1.5 eV of the Fermi level the density of states, per eV and atom and averaged over about 0.1 eV, is highest (2.59) at the lower end of that range. Within 1.5 eV of the Fermi level it is lowest (0.30) at the upper end of that range.", "The remaining notes are on the crystal's structure and ground state.", "The crystal lies 20 meV per atom above another structure of this formula, one from the Materials Project in space group I4/mmm.", "DFT often gives a metal weak moments that the real one lacks, so this one's may not be real."]}, "run_times": {"this_property": ["Our DFT code, r²SCAN single point with density of states, 2 runs (10 atoms, 8×8×8 k-mesh, 14×14×14 k-mesh for the density of states, spin-polarised): 86 s to 1.7 min each on 16 vCPUs (AMD EPYC).", "Of these, the runs added for the analysis of the shells (methods run: r²SCAN) used 23 vCPU-minutes.", "Of these, the runs added for the analysis of the Fermi level (methods run: r²SCAN) used 27 vCPU-minutes.", "A calculation may also rest on runs that weren't added for it."]}}